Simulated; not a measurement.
{"material": "amorphous Hf₀.₈La₀.₂O₁.₉ on Si", "family": "amorphous insulators on silicon, germanium and other cubic channels", "design": {"channel": "Si", "host": "Hf", "guest": "La", "share": 0.2, "nitrogen": 0}, "what": "one periodic stack of amorphous Hf₀.₈La₀.₂O₁.₉ and Si(001), with two interfaces", "formula": "Hf32La8O92Si88", "method": "A stack is periodic, with two abrupt interfaces on Si(001), and has no native oxide, interlayer, hydrogen or fixed charge. The insulator has just enough extra anions to take the electrons of the faces' cut bonds. The insulator was melted and quenched between the faces by the learned potential PET-MAD, with every mass set to 25 u, under restraints that keep the channel whole, its back bonds free of anions, the anions apart and the film unpolarised. Then r²SCAN relaxed it for up to about eight steps at one k-point, with the channel's inner planes held, and lined up the two sides by the potentials at their atoms. The insulator's edges are medians over 6 cells of the glass alone, which PET-MAD quenched and r²SCAN relaxed. They are from PBE0 with 1/ε∞ of exact exchange, in one snapshot of PET-MAD's zero-point and 300 K vibrations. The channel's edges are HSE06's at r²SCAN's lattice, with the valence edge raised as spin–orbit coupling raises r²SCAN's. The code is our DFT code, but for the channel's lattice and spin–orbit shift and the glass's ε∞, which are VASP's.", "check_against_measurements": {"summary": "This method failed its check, against internal photoemission from one group on 12 channels and photoemission from seven groups on silicon. Between channels, a change in the insulator's conduction edge over the channel's valence edge was 0.68 eV off (root mean square), where 0.5 was allowed and predicting no change gives 0.70. A change of insulator was 0.69 eV off for electrons, against 0.64, and 0.87 for holes, against 0.92. Without silica, both were about twice as far off as predicting no change. Against internal photoemission, the conduction edges of insulators other than silica lay 0.5 eV too low on silicon, on average, and 0.5 eV too high on germanium. Barriers for holes were 0.7 eV too high on average, and Al₂O₃'s and HfO₂'s on silicon 0.9 to 2.3 eV too high. Nine of the alloy channels weren't compared, SiGe among them. The channel's gap, which the barrier for electrons subtracts, is unchecked, as are the density, the permittivity and the bonds.", "properties": {}}, "caveats": ["The potential feels no long-range field, and it sets where the ions near the interface end up, and so the interface's dipole. Melting eight pairs again in r²SCAN moved their mean barriers by up to 0.7 eV, and the standard errors leave that out.", "A stack has a gap if r²SCAN gives it over 0.3 eV at its one k-point. The others are averaged in, and the mean is unsound if they are the majority.", "By our own rule, a cell is partly crystallised if its cations' strongest Bragg peak is over half a perfect crystal's. Glassy ones have 0.15 to 0.4 of it, and some lie between.", "The hybrid's gaps of these glasses can miss those of real films by about 2 eV either way. Silica's is 9.9 eV against a measured 8.9 (Afanas'ev and Stesmans, 2000)."], "against_photoemission": "This very pair wasn't compared. In the check's HfO₂ on Si, the insulator's conduction edge over the channel's valence edge is 0.65 eV below the median of 3 series of measurements (whose values span 0.1 eV), and the barrier for holes is 1.12 eV above the median of 6 series of measurements (whose values span 0.6 eV). In the check's Hf₀.₉Si₀.₁O₂ on Si, the insulator's conduction edge over the channel's valence edge is 0.25 eV below one group's measured value, and the barrier for holes is 0.63 eV above one group's measured value. This design may miss by another amount.", "this_stack": {"electron_barrier_ev": 1.096, "hole_barrier_ev": 4.014, "r2scan_gap_at_one_k_point_ev": 1.256}, "mean_of_all_stacks": {"electron_barrier_ev": 1.648, "hole_barrier_ev": 3.462, "percent_with_a_gap": 100.0}, "partly_crystallised": false, "strongest_bragg_peak_of_the_cations": 0.345, "mean_atom_of_the_channel_faces": {"bonds_to_insulator_anions": 2.0, "bonds_to_insulator_cations": 0.0, "bonds_along_the_face": 0.0, "share_with_under_four_bonds": 0.0}, "largest_force_left_ev_angstrom": 0.204, "quench_ps": 13.8, "structure_from_learned_potential": {"lattice_angstrom": [[10.88, 0.0, 0.0], [0.0, 10.88, 0.0], [0.0, 0.0, 32.309]], "sites_fractional": [["Si", 0.0285, 0.0358, 0.421], ["Si", 0.2368, 0.2453, 0.4247], ["Si", 0.0181, 0.523, 0.4178], ["Si", 0.2296, 0.7282, 0.4194], ["Si", 0.5224, 0.0121, 0.4236], ["Si", 0.7196, 0.2294, 0.4178], ["Si", 0.5318, 0.5137, 0.4213], ["Si", 0.733, 0.7312, 0.4204], ["Si", 0.128, 0.3764, 0.379], ["Si", 0.377, 0.127, 0.3834], ["Si", 0.1284, 0.8817, 0.3805], ["Si", 0.3773, 0.6189, 0.3807], ["Si", 0.6234, 0.3741, 0.376], ["Si", 0.8787, 0.131, 0.3787], ["Si", 0.6263, 0.875, 0.3792], ["Si", 0.8748, 0.6285, 0.3777], ["Si", 0.001, 0.2548, 0.3364], ["Si", 0.2549, 0.0031, 0.3382], ["Si", 0.0017, 0.7561, 0.3374], ["Si", 0.2529, 0.4993, 0.3369], ["Si", 0.4951, 0.2479, 0.337], ["Si", 0.7528, 0.0005, 0.3375], ["Si", 0.499, 0.7493, 0.3378], ["Si", 0.7525, 0.5003, 0.3361], ["Si", 0.125, 0.125, 0.2946], ["Si", 0.375, 0.375, 0.2946], ["Si", 0.125, 0.625, 0.2946], ["Si", 0.375, 0.875, 0.2946], ["Si", 0.625, 0.125, 0.2946], ["Si", 0.875, 0.375, 0.2946], ["Si", 0.625, 0.625, 0.2946], ["Si", 0.875, 0.875, 0.2946], ["Si", 0.0, 0.0, 0.2526], ["Si", 0.25, 0.25, 0.2526], ["Si", 0.0, 0.5, 0.2526], ["Si", 0.25, 0.75, 0.2526], ["Si", 0.5, 0.0, 0.2526], ["Si", 0.75, 0.25, 0.2526], ["Si", 0.5, 0.5, 0.2526], ["Si", 0.75, 0.75, 0.2526], ["Si", 0.125, 0.375, 0.2105], ["Si", 0.375, 0.125, 0.2105], ["Si", 0.125, 0.875, 0.2105], ["Si", 0.375, 0.625, 0.2105], ["Si", 0.625, 0.375, 0.2105], ["Si", 0.875, 0.125, 0.2105], ["Si", 0.625, 0.875, 0.2105], ["Si", 0.875, 0.625, 0.2105], ["Si", 0.0, 0.25, 0.1684], ["Si", 0.25, 0.0, 0.1684], ["Si", 0.0, 0.75, 0.1684], ["Si", 0.25, 0.5, 0.1684], ["Si", 0.5, 0.25, 0.1684], ["Si", 0.75, 0.0, 0.1684], ["Si", 0.5, 0.75, 0.1684], ["Si", 0.75, 0.5, 0.1684], ["Si", 0.125, 0.125, 0.1263], ["Si", 0.375, 0.375, 0.1263], ["Si", 0.125, 0.625, 0.1263], ["Si", 0.375, 0.875, 0.1263], ["Si", 0.625, 0.125, 0.1263], ["Si", 0.875, 0.375, 0.1263], ["Si", 0.625, 0.625, 0.1263], ["Si", 0.875, 0.875, 0.1263], ["Si", 0.0015, 0.9996, 0.083], ["Si", 0.2562, 0.2431, 0.0819], ["Si", 0.0036, 0.4952, 0.0824], ["Si", 0.2505, 0.7497, 0.083], ["Si", 0.4999, 0.0009, 0.0818], ["Si", 0.7545, 0.2463, 0.0823], ["Si", 0.5018, 0.4985, 0.0867], ["Si", 0.7532, 0.7474, 0.085], ["Si", 0.1297, 0.3666, 0.0399], ["Si", 0.3799, 0.1197, 0.0343], ["Si", 0.1296, 0.8779, 0.0397], ["Si", 0.3807, 0.6199, 0.0443], ["Si", 0.6245, 0.377, 0.0441], ["Si", 0.8783, 0.1205, 0.038], ["Si", 0.6317, 0.874, 0.0432], ["Si", 0.8786, 0.6251, 0.0417], ["Si", 0.0294, 0.2194, 0.9959], ["Si", 0.2335, 0.0067, 0.9903], ["Si", 0.9821, 0.7725, 0.9999], ["Si", 0.2754, 0.4803, 0.0013], ["Si", 0.4909, 0.279, 0.9975], ["Si", 0.7669, 0.9753, 0.9966], ["Si", 0.5261, 0.7267, 0.0044], ["Si", 0.7282, 0.5189, 0.0018], ["O", 0.2705, 0.9396, 0.9472], ["O", 0.9609, 0.2642, 0.8405], ["O", 0.7349, 0.7202, 0.5921], ["O", 0.761, 0.3074, 0.7753], ["O", 0.5149, 0.4492, 0.4674], ["O", 0.5903, 0.8027, 0.533], ["O", 0.7811, 0.4883, 0.71], ["Hf", 0.7777, 0.7663, 0.5261], ["Hf", 0.9194, 0.5503, 0.7518], ["O", 0.2223, 0.6998, 0.8833], ["Hf", 0.0121, 0.3288, 0.8954], ["O", 0.9808, 0.8668, 0.7701], ["Hf", 0.4155, 0.8142, 0.5045], ["O", 0.794, 0.3316, 0.6487], ["O", 0.4734, 0.2605, 0.7594], ["O", 0.9427, 0.6584, 0.5384], ["Hf", 0.7568, 0.5221, 0.6468], ["O", 0.3577, 0.4184, 0.5653], ["O", 0.6312, 0.6282, 0.9866], ["La", 0.6229, 0.7437, 0.7509], ["Hf", 0.7229, 0.1182, 0.6446], ["Hf", 0.4961, 0.3376, 0.6048], ["Hf", 0.9744, 0.6746, 0.6008], ["Hf", 0.9668, 0.0108, 0.5891], ["O", 0.0603, 0.6098, 0.7171], ["O", 0.7891, 0.8654, 0.7094], ["O", 0.8731, 0.1372, 0.6883], ["O", 0.0075, 0.1269, 0.5447], ["O", 0.8223, 0.1586, 0.5924], ["O", 0.2885, 0.4381, 0.7426], ["O", 0.7814, 0.7786, 0.4651], ["O", 0.622, 0.67, 0.6712], ["O", 0.4253, 0.6496, 0.7303], ["O", 0.1185, 0.6307, 0.4285], ["Hf", 0.9178, 0.006, 0.7315], ["La", 0.8497, 0.1133, 0.5043], ["Hf", 0.5871, 0.1011, 0.7562], ["La", 0.8651, 0.6494, 0.9177], ["Hf", 0.8139, 0.2953, 0.7154], ["O", 0.1529, 0.6271, 0.5999], ["O", 0.1752, 0.2954, 0.8779], ["O", 0.8605, 0.3616, 0.5362], ["O", 0.5738, 0.3276, 0.5452], ["O", 0.6489, 0.1879, 0.704], ["O", 0.2008, 0.2597, 0.7064], ["Hf", 0.2583, 0.8033, 0.6071], ["Hf", 0.3439, 0.5743, 0.783], ["O", 0.5133, 0.5946, 0.8082], ["Hf", 0.9386, 0.3071, 0.5985], ["O", 0.9671, 0.1418, 0.7717], ["O", 0.8946, 0.501, 0.6037], ["O", 0.9777, 0.2757, 0.9527], ["O", 0.5697, 0.1853, 0.6202], ["Hf", 0.4366, 0.6098, 0.6697], ["La", 0.1198, 0.3045, 0.7989], ["Hf", 0.5845, 0.6892, 0.8631], ["O", 0.229, 0.5406, 0.9591], ["O", 0.1309, 0.1409, 0.4355], ["O", 0.0682, 0.8489, 0.6031], ["O", 0.316, 0.8551, 0.5533], ["O", 0.96, 0.7296, 0.8512], ["O", 0.4901, 0.4236, 0.6723], ["O", 0.3798, 0.3769, 0.983], ["O", 0.333, 0.7915, 0.6726], ["La", 0.592, 0.3704, 0.817], ["O", 0.6008, 0.951, 0.6493], ["Hf", 0.8505, 0.8311, 0.8172], ["O", 0.8568, 0.9215, 0.5447], ["O", 0.76, 0.0375, 0.7652], ["O", 0.2661, 0.5263, 0.6628], ["La", 0.1567, 0.7987, 0.731], ["O", 0.4522, 0.6299, 0.9001], ["Hf", 0.4368, 0.9528, 0.6749], ["O", 0.6078, 0.4956, 0.607], ["La", 0.3198, 0.456, 0.9025], ["Hf", 0.3905, 0.301, 0.7061], ["Hf", 0.6911, 0.4039, 0.5096], ["O", 0.877, 0.6786, 0.6548], ["O", 0.6195, 0.1407, 0.8168], ["O", 0.2935, 0.7677, 0.4623], ["O", 0.7238, 0.7853, 0.8902], ["O", 0.5733, 0.263, 0.9557], ["O", 0.66, 0.8169, 0.8149], ["Hf", 0.1102, 0.6227, 0.8442], ["La", 0.6469, 0.9927, 0.8882], ["O", 0.6292, 0.625, 0.4305], ["O", 0.8143, 0.6749, 0.7769], ["O", 0.5033, 0.362, 0.8798], ["O", 0.7071, 0.0182, 0.9536], ["O", 0.4321, 0.6262, 0.5213], ["O", 0.055, 0.1496, 0.6239], ["Hf", 0.0106, 0.491, 0.5194], ["O", 0.3195, 0.2939, 0.6321], ["O", 0.6319, 0.1142, 0.434], ["O", 0.9842, 0.3735, 0.7304], ["O", 0.4791, 0.9484, 0.4665], ["O", 0.2919, 0.318, 0.4647], ["O", 0.0224, 0.712, 0.957], ["O", 0.9528, 0.9942, 0.4607], ["O", 0.025, 0.5032, 0.7988], ["O", 0.4586, 0.7877, 0.9658], ["Hf", 0.3521, 0.7933, 0.9162], ["O", 0.0698, 0.3869, 0.6447], ["O", 0.1311, 0.1155, 0.9812], ["O", 0.2558, 0.4853, 0.8288], ["O", 0.9604, 0.472, 0.4612], ["O", 0.6944, 0.5799, 0.5248], ["O", 0.4208, 0.6821, 0.6094], ["O", 0.2159, 0.7017, 0.7905], ["Hf", 0.1355, 0.4397, 0.6992], ["O", 0.5058, 0.943, 0.7346], ["Hf", 0.5624, 0.643, 0.5679], ["Hf", 0.8221, 0.1599, 0.8155], ["Hf", 0.6593, 0.369, 0.9131], ["O", 0.0997, 0.9941, 0.7009], ["O", 0.8369, 0.9976, 0.8457], ["Hf", 0.1883, 0.117, 0.6639], ["O", 0.77, 0.4639, 0.9559], ["O", 0.1844, 0.5222, 0.5062], ["O", 0.0861, 0.3798, 0.5651], ["O", 0.4754, 0.8577, 0.8768], ["O", 0.8338, 0.9593, 0.6309], ["O", 0.7529, 0.2932, 0.4625], ["O", 0.7464, 0.2656, 0.8735], ["O", 0.6869, 0.5308, 0.8751], ["Hf", 0.2143, 0.4383, 0.6065], ["Hf", 0.7422, 0.8162, 0.653], ["O", 0.0245, 0.5083, 0.887], ["Hf", 0.3498, 0.4551, 0.5042], ["O", 0.2872, 0.982, 0.6324], ["O", 0.3782, 0.1172, 0.6917], ["O", 0.8704, 0.8683, 0.9857]]}, "structure_after_r2scan": {"lattice_angstrom": [[10.88, 0.0, 0.0], [0.0, 10.88, 0.0], [0.0, 0.0, 32.309]], "sites_fractional": [["Si", 0.0303, 0.0328, 0.4211], ["Si", 0.2325, 0.2469, 0.4256], ["Si", 0.0121, 0.5245, 0.4177], ["Si", 0.2215, 0.729, 0.419], ["Si", 0.5149, 0.0134, 0.424], ["Si", 0.7094, 0.233, 0.4186], ["Si", 0.5243, 0.5179, 0.4205], ["Si", 0.7253, 0.7339, 0.4198], ["Si", 0.1238, 0.3774, 0.38], ["Si", 0.373, 0.1298, 0.3839], ["Si", 0.126, 0.8822, 0.3793], ["Si", 0.3713, 0.6222, 0.3809], ["Si", 0.6173, 0.3764, 0.3758], ["Si", 0.8746, 0.1327, 0.3814], ["Si", 0.6197, 0.8772, 0.3794], ["Si", 0.8705, 0.6314, 0.3781], ["Si", 0.9987, 0.2531, 0.3372], ["Si", 0.2545, 0.0035, 0.3378], ["Si", 0.0001, 0.7548, 0.3369], ["Si", 0.2506, 0.4981, 0.337], ["Si", 0.4934, 0.2466, 0.3366], ["Si", 0.7517, 0.001, 0.3381], ["Si", 0.4972, 0.7487, 0.3375], ["Si", 0.7513, 0.5002, 0.3362], ["Si", 0.125, 0.125, 0.2946], ["Si", 0.375, 0.375, 0.2946], ["Si", 0.125, 0.625, 0.2946], ["Si", 0.375, 0.875, 0.2946], ["Si", 0.625, 0.125, 0.2946], ["Si", 0.875, 0.375, 0.2946], ["Si", 0.625, 0.625, 0.2946], ["Si", 0.875, 0.875, 0.2946], ["Si", 0.0, 0.0, 0.2526], ["Si", 0.25, 0.25, 0.2526], ["Si", 0.0, 0.5, 0.2526], ["Si", 0.25, 0.75, 0.2526], ["Si", 0.5, 0.0, 0.2526], ["Si", 0.75, 0.25, 0.2526], ["Si", 0.5, 0.5, 0.2526], ["Si", 0.75, 0.75, 0.2526], ["Si", 0.125, 0.375, 0.2105], ["Si", 0.375, 0.125, 0.2105], ["Si", 0.125, 0.875, 0.2105], ["Si", 0.375, 0.625, 0.2105], ["Si", 0.625, 0.375, 0.2105], ["Si", 0.875, 0.125, 0.2105], ["Si", 0.625, 0.875, 0.2105], ["Si", 0.875, 0.625, 0.2105], ["Si", 0.0, 0.25, 0.1684], ["Si", 0.25, 0.0, 0.1684], ["Si", 0.0, 0.75, 0.1684], ["Si", 0.25, 0.5, 0.1684], ["Si", 0.5, 0.25, 0.1684], ["Si", 0.75, 0.0, 0.1684], ["Si", 0.5, 0.75, 0.1684], ["Si", 0.75, 0.5, 0.1684], ["Si", 0.125, 0.125, 0.1263], ["Si", 0.375, 0.375, 0.1263], ["Si", 0.125, 0.625, 0.1263], ["Si", 0.375, 0.875, 0.1263], ["Si", 0.625, 0.125, 0.1263], ["Si", 0.875, 0.375, 0.1263], ["Si", 0.625, 0.625, 0.1263], ["Si", 0.875, 0.875, 0.1263], ["Si", 0.9993, 0.9992, 0.0837], ["Si", 0.2539, 0.2471, 0.081], ["Si", 0.0038, 0.495, 0.0825], ["Si", 0.2496, 0.7506, 0.0843], ["Si", 0.4989, 0.0026, 0.0822], ["Si", 0.7535, 0.2456, 0.0825], ["Si", 0.5042, 0.4961, 0.0877], ["Si", 0.7531, 0.7465, 0.0852], ["Si", 0.131, 0.3758, 0.0374], ["Si", 0.3745, 0.1185, 0.0344], ["Si", 0.1234, 0.8727, 0.0413], ["Si", 0.3866, 0.6256, 0.0479], ["Si", 0.6202, 0.3721, 0.0438], ["Si", 0.8766, 0.1195, 0.0381], ["Si", 0.6327, 0.8766, 0.0444], ["Si", 0.8745, 0.619, 0.0419], ["Si", 0.0295, 0.218, 0.9978], ["Si", 0.2259, 0.9998, 0.9935], ["Si", 0.9772, 0.7667, 0.0012], ["Si", 0.2842, 0.5003, 0.0024], ["Si", 0.4793, 0.2806, 0.9981], ["Si", 0.766, 0.9718, 0.9969], ["Si", 0.5302, 0.7284, 0.0068], ["Si", 0.7235, 0.5131, 0.002], ["O", 0.258, 0.9194, 0.9524], ["O", 0.9314, 0.2588, 0.8443], ["O", 0.718, 0.7309, 0.5934], ["O", 0.7479, 0.3476, 0.7797], ["O", 0.5033, 0.4566, 0.467], ["O", 0.5689, 0.8107, 0.5353], ["O", 0.7413, 0.4905, 0.7121], ["Hf", 0.7558, 0.7723, 0.5255], ["Hf", 0.8671, 0.5161, 0.7634], ["O", 0.2112, 0.6794, 0.884], ["Hf", 0.9922, 0.3239, 0.8973], ["O", 0.9337, 0.8679, 0.7722], ["Hf", 0.396, 0.8215, 0.5052], ["O", 0.761, 0.3375, 0.6508], ["O", 0.4362, 0.2702, 0.758], ["O", 0.9186, 0.6644, 0.5391], ["Hf", 0.7292, 0.5285, 0.6499], ["O", 0.3257, 0.427, 0.5684], ["O", 0.6322, 0.6284, 0.9882], ["La", 0.5931, 0.7422, 0.7516], ["Hf", 0.6874, 0.1263, 0.6434], ["Hf", 0.4663, 0.3531, 0.6063], ["Hf", 0.9379, 0.6845, 0.6021], ["Hf", 0.9299, 0.0205, 0.5889], ["O", 0.002, 0.5923, 0.7251], ["O", 0.7496, 0.8783, 0.7124], ["O", 0.8362, 0.1404, 0.688], ["O", 0.9704, 0.1509, 0.5476], ["O", 0.7891, 0.1678, 0.5936], ["O", 0.2465, 0.4377, 0.7434], ["O", 0.7666, 0.7862, 0.4653], ["O", 0.5889, 0.6822, 0.672], ["O", 0.3978, 0.6488, 0.7314], ["O", 0.1119, 0.6313, 0.4301], ["Hf", 0.8829, 0.015, 0.7338], ["La", 0.8458, 0.1101, 0.496], ["Hf", 0.5431, 0.1126, 0.7539], ["La", 0.8527, 0.6488, 0.9204], ["Hf", 0.7692, 0.2938, 0.7158], ["O", 0.1194, 0.6363, 0.6027], ["O", 0.1528, 0.2889, 0.8782], ["O", 0.8356, 0.381, 0.5377], ["O", 0.5373, 0.3577, 0.5441], ["O", 0.6027, 0.2026, 0.7014], ["O", 0.1623, 0.259, 0.7064], ["Hf", 0.226, 0.8097, 0.6065], ["Hf", 0.3114, 0.572, 0.7822], ["O", 0.481, 0.5964, 0.8092], ["Hf", 0.9095, 0.3143, 0.5964], ["O", 0.9459, 0.1336, 0.7774], ["O", 0.8667, 0.5098, 0.6078], ["O", 0.971, 0.2702, 0.9548], ["O", 0.5382, 0.1973, 0.6171], ["Hf", 0.4022, 0.6183, 0.6702], ["La", 0.0942, 0.292, 0.8004], ["Hf", 0.5581, 0.6829, 0.8629], ["O", 0.2619, 0.5868, 0.9617], ["O", 0.1296, 0.1395, 0.437], ["O", 0.0345, 0.8587, 0.6029], ["O", 0.2915, 0.8602, 0.5537], ["O", 0.946, 0.7276, 0.8539], ["O", 0.4583, 0.4343, 0.6721], ["O", 0.3735, 0.3857, 0.9827], ["O", 0.3022, 0.7941, 0.6727], ["La", 0.5537, 0.3716, 0.8175], ["O", 0.5665, 0.9592, 0.6498], ["Hf", 0.8138, 0.819, 0.8234], ["O", 0.8312, 0.9331, 0.5428], ["O", 0.7286, 0.099, 0.7582], ["O", 0.2283, 0.5323, 0.6673], ["La", 0.0903, 0.7832, 0.7325], ["O", 0.4431, 0.6109, 0.9034], ["Hf", 0.4026, 0.9559, 0.676], ["O", 0.5841, 0.5073, 0.6092], ["La", 0.2978, 0.4514, 0.9034], ["Hf", 0.3497, 0.3089, 0.7034], ["Hf", 0.6673, 0.4152, 0.5089], ["O", 0.8488, 0.6926, 0.6579], ["O", 0.583, 0.151, 0.8138], ["O", 0.2796, 0.7737, 0.4625], ["O", 0.7157, 0.7791, 0.8835], ["O", 0.558, 0.2585, 0.9558], ["O", 0.6229, 0.8225, 0.8143], ["Hf", 0.0891, 0.6148, 0.8459], ["La", 0.6173, 0.9853, 0.8913], ["O", 0.6278, 0.6229, 0.4314], ["O", 0.7804, 0.6631, 0.7843], ["O", 0.4753, 0.356, 0.8814], ["O", 0.7029, 0.0086, 0.9533], ["O", 0.4145, 0.6318, 0.5218], ["O", 0.0238, 0.1511, 0.6255], ["Hf", 0.9952, 0.5008, 0.5192], ["O", 0.2936, 0.3072, 0.6355], ["O", 0.6266, 0.1136, 0.4356], ["O", 0.9461, 0.358, 0.7318], ["O", 0.4675, 0.952, 0.4671], ["O", 0.2839, 0.3178, 0.4668], ["O", 0.0159, 0.704, 0.958], ["O", 0.9665, 0.9825, 0.4626], ["O", 0.9977, 0.4863, 0.805], ["O", 0.4643, 0.7872, 0.9675], ["Hf", 0.3328, 0.762, 0.9254], ["O", 0.0376, 0.3898, 0.6453], ["O", 0.1298, 0.1134, 0.9824], ["O", 0.2386, 0.4775, 0.8294], ["O", 0.9507, 0.4741, 0.4612], ["O", 0.6722, 0.5899, 0.526], ["O", 0.3892, 0.684, 0.6091], ["O", 0.1794, 0.6938, 0.7906], ["Hf", 0.0892, 0.438, 0.7016], ["O", 0.4749, 0.9462, 0.7347], ["Hf", 0.5396, 0.6511, 0.5686], ["Hf", 0.7892, 0.1668, 0.8173], ["Hf", 0.6364, 0.368, 0.9125], ["O", 0.0574, 0.9914, 0.7034], ["O", 0.7945, 0.9984, 0.8423], ["Hf", 0.1481, 0.1115, 0.6667], ["O", 0.7574, 0.4598, 0.9546], ["O", 0.172, 0.5239, 0.5079], ["O", 0.0598, 0.3908, 0.5665], ["O", 0.4559, 0.8387, 0.8836], ["O", 0.8008, 0.9671, 0.6312], ["O", 0.7363, 0.2966, 0.4643], ["O", 0.7126, 0.2549, 0.8739], ["O", 0.663, 0.5233, 0.8735], ["Hf", 0.1828, 0.4497, 0.6094], ["Hf", 0.7107, 0.8254, 0.6548], ["O", 0.0089, 0.504, 0.8918], ["Hf", 0.3385, 0.4563, 0.5062], ["O", 0.2514, 0.9849, 0.634], ["O", 0.3422, 0.12, 0.6934], ["O", 0.8672, 0.863, 0.9856]]}, "definitions": "The barrier for holes is the channel's valence edge less the insulator's, and that for electrons is the insulator's conduction edge less the channel's. By our own rule, the glass's valence edge passes over one filled level for every 20 anions, which in oxides usually puts it 0.2 to 0.7 eV under the highest, and with nitrogen can put it further. Its conduction edge passes over up to as many empty levels that are spread over fewer than ten atoms.", "run_times": ["r²SCAN and HSE06 on the channel's crystal in our DFT code (8 atoms): 26 s on 16 vCPUs (Intel Xeon).", "melt, quench and vibrations of the glass with PET-MAD, 6 runs (87 atoms): 775 to 842 s each on 4 vCPUs (Intel Xeon).", "r²SCAN relaxation of the glass in our DFT code, 6 runs (87 atoms): 113 to 552 s each on 16 vCPUs (AMD EPYC, Intel Xeon).", "levels of the glass in our DFT code, once with HSE06 and twice with dielectric-dependent PBE0, 6 runs (87 atoms): 281 to 565 s each on 16 vCPUs (AMD EPYC).", "melt and quench of the insulator on the channel with PET-MAD, 10 runs (220 atoms): 549 to 1,159 s each on 16 vCPUs (AMD EPYC).", "r²SCAN relaxation of the stack in our DFT code, 10 runs (220 atoms): 213 to 543 s each on 16 vCPUs (AMD EPYC, Intel Xeon)."]}